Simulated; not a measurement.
{"film": "amorphous In–Ga–Zn oxide (In:Ga:Zn = 3:1:1)", "defect": "none", "method": "Plane-wave PAW DFT in VASP 6.6.1, with the potentials In_d, Ga_d_GW, Zn, O and H, at 450 eV, in a periodic amorphous cell of about 72 metal atoms, made self-consistent at the one k-point (¼, ¼, ¼). Each run begins with a rough one in PBEsol, which in a charged cell gives a BRMIX warning, as it starts from neutral atoms. Every run is a single point at a structure that r²SCAN relaxed in our DFT code, in a cell that a learned potential had quenched. r²SCAN and LAK are meta-GGAs, and HSE06 is a screened hybrid. A shift is a core electron's binding energy, as XPS sees it, less its element's mean in the perfect cell. An initial-state shift has no hole, and is that of the depth of r²SCAN's 1s level, for the metals too. A shift with the hole comes from the cost in total energy of taking an electron from one atom's O 1s, In 3d, Ga 2p or Zn 2p shell and out of the cell, while the valence electrons relax, without spin, and the atoms and the other core electrons are held. That cost less the 1s level's depth is set against its mean over eight O, or two atoms of that metal, drawn at random from the perfect cell, and the difference is added to the initial-state shift. So a cell's drawn atoms of one element have the same mean shift in every method, and the methods' agreement on the metals is partly by construction. The crystals were relaxed in r²SCAN in VASP, and then run likewise. In, Ga and Zn count as bonded to O within 2.65, 2.35 and 2.5 Å, and to H within 2.45, 2.2 and 2.25, and H to O within 1.3.", "film's_making": "The film is modelled by 8 cubic, periodic and stoichiometric cells of 168 atoms, with no surface and no hydrogen of their own. A learned potential cooled each from a melt, at 10 K/ps from 1,900 to 700 K, at no pressure. r²SCAN relaxed the cells to zero pressure, though a cube keeps a shear stress of about 1 GPa, and aged them: it put a vacancy (neutral, and +2) or a proton at each O, or a hydride beside each metal atom, relaxed, undid that and relaxed again, and kept any form that was over 0.04 eV lower with no O–O or metal–metal bond. A wider search can still find lower ones. A sputtered or ALD film isn't made so, and its structure may differ.", "known_errors": "An initial-state shift can have the wrong sign beside a defect: in our first 450 or so defects, r²SCAN's hole added 0.4 to 1.0 eV at a hydroxyl, and took 0.3 to 1.0 eV from a metal with trapped electrons, 0.2 ± 0.1 from a hydride's metal and 0.1 ± 0.2 from an O beside a vacancy. Beside a charged defect that was alone, with no free carriers, the shifts would be roughly 0.2 eV higher for each positive charge and lower for each negative one, which can be 100% of them, and that isn't added. The few drawn atoms leave the zero of the shifts with a hole unsure by about 0.04 eV, or 8% of a shift of 0.5 eV. In five defects' cells, a cutoff of 600 eV or four k-points moved r²SCAN's shifts by at most 0.01 eV, or 2% of their mean size. Between gases, such shifts were within about 5% of those of PySCF with all electrons, though each metal had only two or three gases. No larger cell was tried, and no second code has repeated a film.", "lab_check": "Against hydroxyls' measured O 1s shifts in eight crystalline hydroxides and oxyhydroxides, r²SCAN's were 14% (0.16 eV) off on average, mostly too small, which passes our bar of 25%. LAK's and HSE06's were 12% off. In amorphous InGaZnO₄, ZnGa₂O₄ and ZnAl₂O₄, seven separations of O 1s from a metal's line, less the same in that metal's own oxide, were 92% (0.23 eV) off in r²SCAN, which misses that bar, though the sources themselves scatter by 0.1 to 0.3 eV. The shifts of metal–metal bonds in GaSe and InSe had the right sign and were 33% too small, but are too few for a test. No shift at a vacancy or a hydride was checked.", "series": "XPS shifts: perfect cells of amorphous In–Ga–Zn oxide (In:Ga:Zn = 3:1:1)", "cell": {"name": "cell 3", "atoms": "In42 Ga14 Zn14 O98", "side_Å": 13.0, "film's_density_g/cm³": 6.27}, "atoms": [{"line": "In 3d of atom 30", "neighbours": "O at 2.09, 2.10, 2.17, 2.20, 2.23 and 2.31 Å; nearest metal In at 3.14 Å", "initial-state_shift_in_r²SCAN_eV": -0.35, "shift_with_the_hole_eV": {"r²SCAN": -0.28, "LAK": -0.29, "HSE06": -0.3}}, {"line": "In 3d of atom 39", "neighbours": "O at 2.09, 2.15, 2.17, 2.20 and 2.30 Å; nearest metal In at 3.20 Å", "initial-state_shift_in_r²SCAN_eV": 0.51, "shift_with_the_hole_eV": {"r²SCAN": 0.43, "LAK": 0.45, "HSE06": 0.46}}, {"line": "Ga 2p of atom 50", "neighbours": "O at 1.85, 1.87, 1.89, 2.05 and 2.06 Å; nearest metal Zn at 2.90 Å", "initial-state_shift_in_r²SCAN_eV": 0.07, "shift_with_the_hole_eV": {"r²SCAN": 0.06, "LAK": 0.08, "HSE06": 0.06}}, {"line": "Ga 2p of atom 53", "neighbours": "O at 1.81, 1.82, 1.87 and 1.87 Å; nearest metal In at 3.00 Å", "initial-state_shift_in_r²SCAN_eV": -0.07, "shift_with_the_hole_eV": {"r²SCAN": -0.07, "LAK": -0.09, "HSE06": -0.07}}, {"line": "Zn 2p of atom 61", "neighbours": "O at 1.97, 1.97, 1.99 and 2.11 Å; nearest metal In at 3.09 Å", "initial-state_shift_in_r²SCAN_eV": -0.12, "shift_with_the_hole_eV": {"r²SCAN": -0.04, "LAK": -0.02, "HSE06": -0.04}}, {"line": "Zn 2p of atom 64", "neighbours": "O at 1.88, 1.94, 1.96 and 2.02 Å; nearest metal Ga at 2.90 Å", "initial-state_shift_in_r²SCAN_eV": 0.16, "shift_with_the_hole_eV": {"r²SCAN": 0.08, "LAK": 0.06, "HSE06": 0.08}}, {"line": "O 1s of atom 100", "neighbours_(and_how_many_O_each_metal_has)": "In at 2.11 Å (6 O), In at 2.13 Å (6 O), In at 2.19 Å (6 O), In at 2.37 Å (6 O)", "initial-state_shift_in_r²SCAN_eV": -0.12, "shift_with_the_hole_eV": {"r²SCAN": -0.22, "LAK": -0.23, "HSE06": -0.22}}, {"line": "O 1s of atom 102", "neighbours_(and_how_many_O_each_metal_has)": "Ga at 2.01 Å (5 O), In at 2.20 Å (5 O), In at 2.20 Å (5 O), In at 2.27 Å (5 O)", "initial-state_shift_in_r²SCAN_eV": 0.01, "shift_with_the_hole_eV": {"r²SCAN": -0.07, "LAK": -0.07, "HSE06": -0.07}}, {"line": "O 1s of atom 111", "neighbours_(and_how_many_O_each_metal_has)": "Ga at 1.86 Å (4 O), In at 2.09 Å (5 O), In at 2.17 Å (6 O), In at 2.60 Å (6 O)", "initial-state_shift_in_r²SCAN_eV": -0.01, "shift_with_the_hole_eV": {"r²SCAN": 0.09, "LAK": 0.09, "HSE06": 0.08}}, {"line": "O 1s of atom 131", "neighbours_(and_how_many_O_each_metal_has)": "Ga at 1.87 Å (4 O), Zn at 1.92 Å (4 O), In at 2.10 Å (5 O), Zn at 2.31 Å (4 O)", "initial-state_shift_in_r²SCAN_eV": 0.5, "shift_with_the_hole_eV": {"r²SCAN": 0.66, "LAK": 0.65, "HSE06": 0.66}}, {"line": "O 1s of atom 136", "neighbours_(and_how_many_O_each_metal_has)": "Ga at 1.87 Å (5 O), In at 2.18 Å (5 O), In at 2.25 Å (6 O), In at 2.30 Å (5 O)", "initial-state_shift_in_r²SCAN_eV": 0.3, "shift_with_the_hole_eV": {"r²SCAN": 0.37, "LAK": 0.37, "HSE06": 0.38}}, {"line": "O 1s of atom 147", "neighbours_(and_how_many_O_each_metal_has)": "In at 2.10 Å (6 O), In at 2.12 Å (5 O), In at 2.14 Å (6 O)", "initial-state_shift_in_r²SCAN_eV": -0.23, "shift_with_the_hole_eV": {"r²SCAN": -0.36, "LAK": -0.34, "HSE06": -0.36}}, {"line": "O 1s of atom 155", "neighbours_(and_how_many_O_each_metal_has)": "Ga at 1.95 Å (5 O), In at 2.12 Å (6 O), In at 2.18 Å (6 O), In at 2.18 Å (6 O)", "initial-state_shift_in_r²SCAN_eV": -0.15, "shift_with_the_hole_eV": {"r²SCAN": -0.05, "LAK": -0.07, "HSE06": -0.06}}, {"line": "O 1s of atom 165", "neighbours_(and_how_many_O_each_metal_has)": "In at 2.12 Å (6 O), In at 2.19 Å (5 O), In at 2.20 Å (6 O), In at 2.25 Å (6 O)", "initial-state_shift_in_r²SCAN_eV": 0.08, "shift_with_the_hole_eV": {"r²SCAN": -0.03, "LAK": -0.02, "HSE06": -0.02}}], "initial-state_shifts_of_all_its_atoms_in_r²SCAN_eV": {"In": {"atoms": 42, "standard_deviation": 0.25, "least": -0.52, "most": 0.51, "mean_by_neighbours,_where_three_or_more_have_them": {"the 18 with 5 O": 0.08, "the 23 with 6 O": -0.06}}, "Ga": {"atoms": 14, "standard_deviation": 0.14, "least": -0.2, "most": 0.32, "mean_by_neighbours,_where_three_or_more_have_them": {"the 12 with 4 O": 0.01}}, "Zn": {"atoms": 14, "standard_deviation": 0.24, "least": -0.44, "most": 0.57, "mean_by_neighbours,_where_three_or_more_have_them": {"the 12 with 4 O": 0.02}}, "O": {"atoms": 98, "standard_deviation": 0.33, "least": -0.61, "most": 0.94, "mean_by_neighbours,_where_three_or_more_have_them": {"the 14 with In2Ga": -0.04, "the 9 with In2GaZn": 0.33, "the 6 with In2Zn2": -0.13, "the 11 with In3": -0.25, "the 6 with In3Ga": 0.15, "the 13 with In3Zn": 0.04, "the 14 with In4": -0.05, "the 5 with InGa2": 0.08, "the 6 with InGaZn": -0.09, "the 3 with InZn2": -0.3}}}, "mean_binding_energy_of_O_1s_less_a_metal_line's,_less_the_same_in_its_crystalline_oxide_eV": {"In 3d, against In₂O₃": {"r²SCAN": 0.03, "LAK": 0.02, "HSE06": 0.02}, "Ga 2p, against β-Ga₂O₃": {"r²SCAN": -0.43, "LAK": -0.42, "HSE06": -0.41}, "Zn 2p, against ZnO": {"r²SCAN": -0.46, "LAK": -0.43, "HSE06": -0.41}}, "mean_seconds_for_one_hole_on_16_vCPUs,_with_the_last_two_starting_from_r²SCAN's_orbitals": {"the start in PBEsol": 276, "r²SCAN": 449, "LAK": 561, "HSE06": 2792}, "run_times": ["r²SCAN ground state, with core levels and field gradients, in VASP (168 atoms): 531 s on 16 vCPUs (Intel Xeon).", "single points with a core hole in r²SCAN, then LAK, then HSE06, in VASP, 14 runs (168 atoms): 3,336 to 4,911 s each on 16 vCPUs (AMD EPYC, Intel Xeon).", "LAK ground state, with core levels and field gradients, in VASP (168 atoms): 638 s on 16 vCPUs (Intel Xeon).", "HSE06 ground state, with core levels and field gradients, in VASP (168 atoms): 4,156 s on 16 vCPUs (AMD EPYC)."]}